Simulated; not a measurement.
{"formula": "CdTaSbO6", "space_group": "P-31c", "property": "refractive index and optical absorption", "method": {"name": "r²SCAN by independent particles, moved to HSE06's gap, without excitons, local fields, phonons or spin–orbit coupling", "program": "dft", "known_error": "In our tests on 54 crystals with direct gaps over 1.2 eV, it missed the refractive index measured below the gap by 3% on average, while Abbe numbers were about a quarter too high, and absorption near the edge was often only half the measured."}, "notes": ["If p, d or f levels of Sb form a band edge, spin–orbit coupling mixes them, which can brighten a weak or forbidden transition, though not one that parity forbids, and can shrink the spread between polarisations.", "The onsets share the error of HSE06's gap. In our tests on 35 oxides of early transition metals to which it gave over 4 eV, HSE06's gap was always wider than the measured one, mostly an edge of absorption, by 1.0 eV on average.", "The remaining notes are on the crystal's structure and ground state.", "In a wide-gap oxide of Ti, V, Nb, Ta, Mo or W, the gap in r²SCAN is typically 0 to 15% below the measured edge of absorption, by our tests."], "structure": {"cell": {"a": 5.287, "c": 9.562}, "sites": [["Cd", "2b", 0, 0, 0], ["Ta", "2c", "1/3", "2/3", 0.25], ["Sb", "2d", "2/3", "1/3", 0.25], ["O", "12i", -0.001, 0.3671, 0.1381]], "relaxed_in": "r²SCAN", "starting_structure": "a calculated one from the Alexandria database"}, "values": {"refractive_index_at_long_wavelengths": 2.0, "electronic_permittivity": 4.01, "refractive_index_at_589_nm": 2.05, "refractive_index_at_589_nm_by_polarisation": {"across c": 2.09, "along c": 1.95}, "birefringence_at_long_wavelengths": 0.125, "birefringence_at_589_nm": 0.135, "abbe_number": 33, "onset_of_direct_absorption_at_1_per_μm_eV": 4.84, "onset_above_band_gap_eV": 0.56, "onset_of_direct_absorption_at_10_per_μm_eV": 5.41, "direct_absorption_at_589_nm_per_μm": 0, "efficiency_of_an_ideal_solar_cell_0.5_μm_thick_by_direct_absorption_percent": 0.0}, "ground_state": {"method": "r²SCAN", "program": "dft", "energy_above_hull_meV_per_atom": 58, "magnetic_order": "none"}, "notes_on_the_results": {"notes": ["Every transition is moved up by 1.09 eV, which makes the least direct gap 4.58 eV, as in HSE06. The band gap in HSE06 is 4.27 eV, and without phonons nothing is absorbed between the two.", "The transition across r²SCAN's least direct gap, at Γ, is weak: its Kane energy 2|p|²/m is 0.01 eV, as a mean over polarisations (0.02 across c and 0.00 along c). That is summed over the 2 transitions within about 0.03 eV of the lowest. The first transition at that point whose mean Kane energy is 1 eV or more lies 0.62 eV higher.", "Some polarisation reaches 1 per μm at 4.67 eV, and at 4.93 eV all of them do, a spread of 0.27 eV. By axis, it is first reached at 4.93 eV across c and 4.67 eV along c.", "Up to 12 eV, the mean ε₂, smoothed by 0.1 eV, has peaks of 7.1 at 6.7 eV and 4.4 at 11.4 eV."]}, "run_times": {"this_property": ["HSE06 single point (18 atoms, 32 k-points): 14 s on 16 vCPUs (Intel Xeon).", "r²SCAN single point with independent-particle optics (18 atoms, 75 k-points, 146 bands, k·p interpolation between the k-points): 77 s on 4 vCPUs (Intel Xeon).", "r²SCAN single point with independent-particle optics (18 atoms, 75 k-points, 1 k-point for the optics, 38 empty bands): 19 s on 4 vCPUs (Intel Xeon).", "Together these used 10 vCPU-minutes."]}}